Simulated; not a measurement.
{"formula": "RbFe2Te3", "space_group": "Cmcm", "property": "effective masses", "method": {"name": "r²SCAN+rVV10 without spin–orbit coupling or phonons, as the bare bands' conductivity masses, averaged over each edge's carriers at 300 K", "program": "The DFT code and BoltzTraP2 26.3.1", "known_error": "We have no test on magnets, whose masses depend strongly on the functional."}, "notes": ["A carrier's mass is the harmonic mean over directions.", "The distance to the next band is the least at one k-point, among the states within 0.1 eV of the edge.", "The masses are averaged over magnetic domains.", "Spin–orbit coupling on its heavy atoms can change the masses markedly.", "The moments are held in their order, which a real crystal may have lost at 300 K. Another order, even of nearly the same energy, can halve or double a heavy mass.", "The remaining notes are on the crystal's structure and ground state.", "r²SCAN's large moments can open a gap in a chalcogenide or pnictide of Fe, Co or Ni that is really a metal, as FeSe is, though a real gap may also be over twice as wide.", "r²SCAN+rVV10 can choose the wrong magnetic order, or give one to a crystal that really has none."], "caution": "Some of these results are doubtful; see the notes after them.", "values": {"electron_mass_mₑ": 2.4, "electron_masses_by_direction_mₑ": {"along c": 2.0, "along b": 2.4, "along a": 3.2}, "electron_density_of_states_mass_mₑ": 4.7, "effective_density_of_conduction_states_at_300_K_per_cm3": 2.5e+20, "distance_to_the_next_conduction_band_of_its_spin_eV": 0.0, "hole_mass_mₑ": 0.88, "hole_masses_by_direction_mₑ": {"along a": 0.7, "along c": 0.77, "along b": 1.4}, "hole_density_of_states_mass_mₑ": 1.4, "effective_density_of_valence_states_at_300_K_per_cm3": 4.1e+19, "distance_to_the_next_valence_band_of_its_spin_eV": 0.0}, "structure": {"cell": {"a": 9.967, "b": 12.558, "c": 6.022}, "sites": [["Rb", "4c", 0, 0.1577, 0.25], ["Fe", "8e", 0.3636, 0, 0], ["Te", "4c", 0, 0.6305, 0.25], ["Te", "8g", 0.2223, 0.881, 0.25]], "relaxed_in": "r²SCAN+rVV10", "starting_structure": "a calculated one from the Materials Project"}, "ground_state": {"method": "r²SCAN+rVV10", "program": "dft", "energy_above_hull_meV_per_atom": 0, "magnetic_order": "antiferromagnetic"}, "notes_on_the_results": {"notes": ["The gap of these bands, 0.78 eV, is well under HSE06's, 1.35, but HSE06 can overstate the gaps of such compounds, so either may be the nearer.", "The magnetic cell is twice as large as the crystal's primitive cell. That folds the bands, so the next band can be the same one, brought from another wavevector."]}, "run_times": {"this_property": ["r²SCAN+rVV10 single point with band energies, 9 runs (24 atoms, 48 k-points, spin-polarised): from 37 s (bands at 2 k-points) to 4.5 min (bands at 248 k-points) on 16 vCPUs (AMD EPYC), summing to 21 min.", "BoltzTraP2, band interpolation and Boltzmann transport (24 atoms, 32 bands, 557 irreducible k-points): 22 s on 4 vCPUs (Intel Xeon).", "Together these used 5.6 vCPU-hours."]}}